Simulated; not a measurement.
{"formula": "LaPtSnH2", "space_group": "P6_3/mmc", "property": "relaxed structure and formation energy", "method": {"name": "r²SCAN", "program": "dft", "known_error": "On compounds other than oxides and halides in our tests, it missed measured formation enthalpies by 0.06 eV per atom and volumes by 1.6% on average. Its competing phases and elements may have used any of our builds. Put on one zero, their energies agreed within 0.13 meV per atom in nine of ten, but about one magnetic run in fifty ended in another state."}, "notes": ["A learned potential took the relaxation's first steps, and DFT finished it. No distortion of lower symmetry was looked for, except any that an order of spins or orbitals brings, so the crystal may be unstable against one.", "The values with spin–orbit coupling rest on a further run, with no atom moved. All the others leave it out.", "The hull is built from a list of measured and predicted phases of these elements, in the same method. Most of those were relaxed by a learned potential and then loosely by DFT, which in a few left the potential's cell as it was.", "In our tests the cohesive energies of 22 transition metals missed by 0.4 eV per atom on average, and a compound carries its elements' errors in proportion.", "The states at the Fermi level are averaged over about 0.1 eV.", "The formation energy leaves out zero-point energy, which matters with so much hydrogen.", "Our list of phases has no other structure of this formula, so none was compared."], "structure": {"cell": {"a": 4.63, "c": 8.651}, "sites": [["La", "2a", 0, 0, 0], ["Pt", "2c", "1/3", "2/3", 0.25], ["Sn", "2d", "1/3", "2/3", 0.75], ["H", "4f", "1/3", "2/3", 0.054]], "relaxed_in": "r²SCAN", "before_relaxation": {"source": "a calculated one, made by putting other elements into a structure from the Materials Project or the Crystallography Open Database and relaxing it with the learned potential PET-OMat", "space_group": "P6_3/mmc", "cell": {"a": 4.674, "c": 8.444}, "sites": [["La", "2a", 0, 0, 0], ["Pt", "2c", "1/3", "2/3", 0.25], ["Sn", "2d", "1/3", "2/3", 0.75], ["H", "4f", "1/3", "2/3", 0.0471]]}}, "values": {"formation_energy_eV_per_atom": -0.834, "energy_above_hull_meV_per_atom": 0, "cohesive_energy_eV_per_atom": 4.34, "band_gap_eV": 0.0, "states_at_fermi_level_per_eV_per_atom": 0.24, "unenhanced_sommerfeld_coefficient_mJ_per_K2_per_mol_of_atoms": 0.56, "density_g_per_cm3": 9.4, "volume_Å3_per_atom": 16.06, "magnetic_order": "none", "formation_energy_with_spin_orbit_eV_per_atom": -0.83, "band_gap_with_spin_orbit_eV": 0.0, "states_at_fermi_level_with_spin_orbit_per_eV_per_atom": 0.23, "dimensions_of_bonding": 3, "is_polar": false, "nearest_neighbours_Å": {"Pt–H": 1.7, "Sn–H": 2.63, "La–H": 2.71}, "neighbours": {"La": "6 H at 2.71 Å, 6 Pt at 3.44 Å and 6 Sn at 3.44 Å", "Pt": "2 H at 1.70 Å (180° apart), 3 Sn at 2.67 Å and 6 La at 3.44 Å", "Sn": "2 H at 2.63 Å, 3 Pt at 2.67 Å and 6 La at 3.44 Å", "H": "1 Pt at 1.70 Å, 1 Sn at 2.63 Å and 3 La at 2.71 Å"}, "lowest_mixture_of_other_formulas": [{"formula": "LaPtSnH", "space_group": "Pnma", "share_of_atoms": 0.4, "formation_energy_eV_per_atom": -0.966, "structure_is_by_analogy": true}, {"formula": "LaH3", "space_group": "P6_3cm", "share_of_atoms": 0.4, "formation_energy_eV_per_atom": -0.683, "structure_is_by_analogy": true}, {"formula": "PtSn", "space_group": "P6_3/mmc", "share_of_atoms": 0.2, "formation_energy_eV_per_atom": -0.607, "structure_is_from": "the Materials Project"}], "energy_above_that_mixture_meV_per_atom": -53}, "notes_on_the_results": {"notes": ["Through its 6 H, La shares edges with 6 La. That count leaves out Pt and Sn.", "The formation energy is relative to double hcp La, fcc Pt, grey Sn and H₂ molecules.", "No lower state came from starting with parallel spins.", "Its electrons could fill whole bands, but these overlap the next by at least 1.53 eV."]}, "run_times": {"relaxation_and_ground_state": ["r²SCAN single point, 5 runs (10 atoms): from 6 s (256 k-points, light settings) to 21 s (726 k-points) on 4 vCPUs (Intel Xeon), summing to 63 s.", "r²SCAN relaxation (10 atoms, 320 k-points, 5 steps): 10 s on 16 vCPUs (Intel Xeon).", "r²SCAN single point with band energies (10 atoms, 405 k-points, bands at 128 k-points): 8 s on 16 vCPUs (Intel Xeon).", "r²SCAN single point with density of states (10 atoms, 196 k-points, 1,568-point k-mesh for the density of states): 23 s on 4 vCPUs (Intel Xeon).", "r²SCAN+SOC single point with density of states (10 atoms, 196 k-points, 1,568-point k-mesh for the density of states): 23 s on 16 vCPUs (Intel Xeon).", "Together these used 17 vCPU-minutes."]}}